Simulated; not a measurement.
{"formula": "C9H13CuN4S4", "space_group": "P-1", "property": "band gap", "method": {"name": "HSE06, without phonons or spin–orbit coupling, but for the values that name the coupling", "program": "dft", "known_error": ""}, "notes": ["HSE06's band edges were sought on its k-mesh, at points where the ground state's bands lie at or near their edges, and where its own levels pointed to a narrower gap. So a place that symmetry doesn't fix is usually taken from those bands, and is only rough.", "Coordinates of k are in the reciprocal axes of the conventional cell."], "structure": {"cell": {"a": 7.427, "b": 8.756, "c": 11.324, "alpha": 107.57, "beta": 106.06, "gamma": 90.82}, "sites": [["Cu", "2i", 0.1033, 0.1693, 0.3469], ["C", "2i", 0.0528, 0.1599, 0.7815], ["C", "2i", 0.0602, 0.8012, 0.3244], ["C", "2i", 0.1319, 0.8446, 0.904], ["C", "2i", 0.1749, 0.2923, 0.8946], ["C", "2i", 0.1906, 0.8997, 0.437], ["C", "2i", 0.2876, 0.8285, 0.5391], ["C", "2i", 0.3584, 0.297, 0.6027], ["C", "2i", 0.4002, 0.9662, 0.143], ["C", "2i", 0.4779, 0.6122, 0.7587], ["N", "2i", 0.0563, 0.008, 0.7835], ["N", "2i", 0.1552, 0.9888, 0.8987], ["N", "2i", 0.2338, 0.0569, 0.4572], ["N", "2i", 0.3444, 0.1416, 0.5783], ["H", "2i", 0.0448, 0.6754, 0.3173], ["H", "2i", 0.1362, 0.2996, 0.9823], ["H", "2i", 0.1607, 0.4071, 0.8759], ["H", "2i", 0.2518, 0.6988, 0.505], ["H", "2i", 0.2467, 0.881, 0.6273], ["H", "2i", 0.3224, 0.2684, 0.9126], ["H", "2i", 0.3075, 0.0592, 0.1652], ["H", "2i", 0.3298, 0.6205, 0.754], ["H", "2i", 0.4398, 0.8571, 0.5657], ["H", "2i", 0.4337, 0.3153, 0.1457], ["H", "2i", 0.5119, 0.6531, 0.6849], ["H", "2i", 0.504, 0.0059, 0.1039], ["H", "2i", 0.4717, 0.9359, 0.2299], ["S", "2i", 0.0351, 0.3071, 0.2136], ["S", "2i", 0.213, 0.3909, 0.504], ["S", "2i", 0.2616, 0.783, 0.0318], ["S", "2i", 0.4654, 0.5911, 0.2584]], "relaxed_in": "r²SCAN+rVV10", "starting_structure": "a measured one from the Crystallography Open Database"}, "values": {"band_gap_eV": 1.43, "gap_type": "indirect", "valence_top_at": "zone-boundary point k = (0.5, 0, −0.5)", "conduction_bottom_at": "zone-boundary point k = (0, 0.5, −0.5)", "least_direct_gap_eV": 1.48, "least_direct_gap_at": "near k = (0.45, 0.23, −0.55)", "band_gap_with_spin_orbit_eV": 1.43}, "ground_state": {"method": "r²SCAN+rVV10", "program": "dft", "energy_above_hull_meV_per_atom": 241, "band_gap_eV": 0.82, "magnetic_order": "none"}, "notes_on_the_results": {"notes": ["Spin–orbit coupling doesn't change the gap in r²SCAN on this structure, and so is taken not to change HSE06's."]}, "run_times": {"this_property": ["HSE06 single point with band energies (62 atoms, 20 k-points, bands at 7 k-points): 72 s on 32 vCPUs (Intel Xeon).", "r²SCAN single point, 2 runs (62 atoms): 14 s (18 k-points) and 50 s (72 k-points) on 16 vCPUs (Intel Xeon).", "r²SCAN single point with band energies, 2 runs (62 atoms, 45 k-points): 20 s (bands at 60 k-points) and 70 s (bands at 151 k-points) on 16 vCPUs.", "r²SCAN+SOC single point with band energies (62 atoms, 30 k-points, with a search for the band edges over many further k-points): 26 s on 16 vCPUs (AMD EPYC).", "Together these used 86 vCPU-minutes.", "Of these, the runs added for a study of the band edges with spin–orbit coupling (methods run: r²SCAN, r²SCAN+SOC) used 48 vCPU-minutes.", "A calculation may also rest on runs that weren't added for it."]}}